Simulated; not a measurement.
{"formula": "Na6MgF8", "space_group": "Fm-3m", "property": "Bader charges", "method": {"name": "r²SCAN, with Bader's analysis of the density", "program": "our DFT code", "known_error": "In our tests on over 100 crystals, our DFT code's and VASP's mean charges of an element differed by 0.01 e in the median, and by about 0.3 e at most, in perchlorates, where our DFT code's match a calculation with all the electrons."}, "notes": ["A Bader charge is not an oxidation state: in a salt it's usually smaller, and in an alloy it also counts how the atoms share the space.", "Our own script averages the atoms' charges, and gives any maximum of the density on a bond between two like atoms of a non-metal or metalloid to those atoms.", "The remaining notes are on the crystal's structure and ground state.", "The gap of a halide in r²SCAN is typically 25 to 35% too narrow, by our tests."], "values": {"mean_charges_e": {"Na": 0.89, "Mg": 1.78, "F": -0.89}, "mean_basin_volumes_Å3": {"Na": 8.0, "Mg": 4.4, "F": 16.8}}, "structure": {"cell": {"a": 9.148}, "sites": [["Na", "24d", 0, 0.25, 0.25], ["Mg", "4a", 0, 0, 0], ["F", "8c", 0.25, 0.25, 0.25], ["F", "24e", 0.2176, 0, 0]], "relaxed_in": "r²SCAN", "starting_structure": "a calculated one, made by putting other elements into a structure from the Materials Project or the Crystallography Open Database and relaxing it with the learned potential PET-OMat"}, "ground_state": {"method": "r²SCAN", "program": "our DFT code", "energy_above_hull_meV_per_atom": 9, "magnetic_order": "none"}, "notes_on_the_results": {"notes": ["The basins leave out 2% of the cell, where the density is under 0.001 electrons per bohr³."]}, "run_times": {"this_property": ["Our DFT code, r²SCAN single point with Bader charges (15 atoms, 6×6×6 k-mesh): 8 s on 4 vCPUs (Intel Xeon)."]}}